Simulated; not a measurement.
{"formula": "Ru2Ge3", "space_group": "Pbcn", "property": "point defect", "of": {"defect": "C on Ge's site", "site": ["Ge", "8d", 0.074, 0.2158, 0.9591]}, "method": {"name": "r²SCAN supercell at one k-point, searched from several starting structures in PBEsol, corrected for its size, and set against HSE06's band edges, with the energies of the states that are stable or nearly so from a larger supercell of 160 atoms", "program": "VASP 6.6.1, with our DFT code for the band edges and the permittivity, and pydefect 0.10.1 for the correction", "known_error": "This sort of defect wasn't checked systematically, but donors' levels deeper than 0.1 eV were 0.4 eV from measured ones on average, and anion vacancies' 0.6 eV; formation energies were 0.5 eV off for Schottky and Frenkel pairs, nearly all in halides, and a like calculation of neutral oxygen vacancies was 0.8 eV off; those tests had no larger supercell."}, "notes": ["The remaining notes are on the crystal's structure and ground state.", "In an intermetallic compound, boride, carbide or silicide of a transition metal, the gap in r²SCAN can be too wide as well as too narrow."], "structure": {"cell": {"a": 11.462, "b": 9.248, "c": 5.726}, "sites": [["Ru", "4c", 0, 0.0434, 0.25], ["Ru", "4c", 0, 0.5741, 0.25], ["Ru", "8d", 0.2462, 0.1877, 0.2414], ["Ge", "8d", 0.074, 0.2158, 0.9591], ["Ge", "8d", 0.1344, 0.3989, 0.4025], ["Ge", "8d", 0.1749, 0.0666, 0.5878]], "relaxed_in": "r²SCAN", "starting_structure": "a calculated one from the Materials Project"}, "values": {"host_band_gap_eV": 0.87, "stable_charges": [0], "transition_levels": [], "formation_energy_with_fermi_level_at_valence_band_top_eV": {"0": 2.94, "-2": 4.74}, "formation_energy_with_fermi_level_in_mid_gap_eV": 2.94, "growth_for_these_energies": {"favours_the_defect": "most", "chemical_potentials_from_elements_at_0_K_eV": {"C": 0.0, "Ge": -0.54}, "in_equilibrium_with": ["elemental C", "elemental Ru"]}}, "ground_state": {"method": "r²SCAN", "program": "our DFT code", "energy_above_hull_meV_per_atom": 0, "magnetic_order": "none"}, "notes_on_the_results": {"notes": ["Charges from +2 to −2 were calculated, in a supercell of 80 atoms whose images lie 10.9 Å apart. There, at one mean-value k-point, away from Γ, VASP relaxed 97 defect structures with PBEsol, and then, with r²SCAN, the best at each charge that the defect held. A relaxation stops, often at its first step in the second functional, once it is predicted to gain under 4 meV more in the first or 8 meV in the second, and that gain is counted. One that runs out of steps may have up to 50 meV left. The size correction (after Kumagai and Oba) uses a static permittivity of 57 to 106 by axis, from our DFT code's perturbation theory with r²SCAN. That functional gives this crystal a direct gap of only 0.53 eV, so the permittivity is a rough one, from a coarse k-mesh that avoids the points of high symmetry. Each of three sites of Ge had its own search through the charges. The numbers here are for the site Ge1, on which the defect costs least in r²SCAN, to within 0.1 eV, in mid-gap.", "Aligned by the mean electrostatic potential, HSE06's valence-band top lies 0.12 eV below r²SCAN's, and its conduction-band bottom 0.21 eV above r²SCAN's, whose gap is 0.54 eV with the supercell's settings. Unless it is said below, a deep level stays put while those edges move, so its depth changes by that edge's shift.", "With r²SCAN, VASP also relaxed the states that are stable or nearly so in a larger supercell, of 160 atoms whose images lie 14.7 Å apart, and corrected them likewise. That changed their energies by −0.01 eV at 0 and −0.02 eV at −2. The results include those changes, while the structures and any other state's energy are the first cell's. Counting from the valence-band top, the first cell alone gave no level in the gap.", "The defect is neutral at every Fermi level, with no level in the gap. No negative state was found to be stable in the gap (though the crossing (0/−2) lies only 0.03 eV inside the conduction band).", "At a charge of 0, it has 4 Ru at 2.04 to 2.71 Å and 1 Ge at 3.09 Å, where Ge had 5 Ru at 2.44 to 2.81 Å and 3 Ge at 2.79 to 2.95 Å (of which 1 Ru is now 3.31 Å away and 2 Ge are now 3.10 to 3.17 Å away), and lies 0.5 Å off the site.", "The levels on the other sites are only for information, and are from r²SCAN's energies in the first supercell, counted from HSE06's valence-band top. On Ge2 it costs 0.07 eV more in mid-gap, and has no level in the gap. On Ge3 it costs 0.06 eV more in mid-gap, and has no level in the gap.", "At a charge of −2, where it isn't stable, the last carriers may be the band's own, which only so small a cell holds near the defect. An electron that might trap itself beside it wasn't sought. Only the nearest neighbours are listed, so longer bonds may be left out. An element's sites are numbered in the order in which the structure lists them."]}, "run_times": {"this_property": ["Our DFT code, r²SCAN single point (40 atoms, 16 k-points): 32 s on 4 vCPUs (AMD EPYC).", "Our DFT code, HSE06 single point with band energies (40 atoms, 16 k-points, bands at 4 k-points): 6.2 min on 32 vCPUs (AMD EPYC).", "Our DFT code, r²SCAN single point with band energies (40 atoms, 32 k-points, bands at 4 k-points): 18 s on 16 vCPUs (AMD EPYC).", "Our DFT code, r²SCAN DFPT permittivity and Born charges with their ground state (40 atoms, 16 k-points): 25 min on 16 vCPUs (AMD EPYC).", "Our DFT code, r²SCAN DFPT Γ-point phonons with their ground state (40 atoms, 16 k-points): 6.5 h on 16 vCPUs (AMD EPYC).", "pydefect, finite-size charge corrections, 90 runs: 2 to 4 s each on 4 vCPUs, summing to 3.2 min.", "Its runs, timed or not, include those on the perfect crystal, and any on an element, but not those behind its hull of competing phases."]}}